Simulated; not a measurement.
{"formula": "Ce2Ti2O7", "space_group": "Fd-3m", "property": "magnetic ordering temperature, exchange couplings and magnons", "method": {"name": "r²SCAN+U (U = 1 eV on Ce and 1.4 eV on Ti) fit to collinear orders' energies, with a classical Monte Carlo", "program": "The DFT code and UppASD 6.0.2", "known_error": "Our tests had too few crystals with such spins to give its error."}, "notes": ["These values belong to the calculated collinear order, which may well not be the real one, and another order would have others.", "The couplings are from the energies of collinear orders, with the relaxed crystal held. 10 runs were made, in cells of up to 44 atoms. The k-meshes have 32 to 64 points.", "The Curie–Weiss temperature is much rougher than an ordering temperature, and can have the wrong sign where couplings compete.", "With the same couplings, quantum spins S would have mean-field and Curie–Weiss temperatures (S + 1)/S times as large as these classical ones.", "With a U the couplings and magnons may still be too strong. Classical spins order too low, which can hide that in the temperature.", "The remaining notes are on the crystal's structure and ground state.", "In our tests on UO₂, CeO₂ and CeF₃, the gap in r²SCAN+U was about 1 to 3 eV too narrow (against the measured gaps in Chen and Kaltsoyannis, J. Phys. Chem. C 126, 11426, 2022; Lukens et al., Chemical Science, 2023; and Itoh et al., Journal of Luminescence, 2009).", "r²SCAN+U can choose the wrong magnetic order, or give one to a crystal that really has none."], "caution": "Some of these results are doubtful; see the notes after them.", "structure": {"origin_choice": 2, "cell": {"a": 10.371}, "sites": [["Ce", "16c", 0, 0, 0], ["Ti", "16d", 0.5, 0.5, 0.5], ["O", "8a", 0.125, 0.125, 0.125], ["O", "48f", 0.4263, 0.125, 0.125]], "relaxed_in": "r²SCAN+U (U = 1 eV on Ce and 1.4 eV on Ti)", "starting_structure": "a calculated one from the Materials Project"}, "values": {"curie_temperature_K": null}, "ground_state": {"method": "r²SCAN+U", "program": "dft", "energy_above_hull_meV_per_atom": 14, "magnetic_order": "ferromagnetic", "kind_of_order_is_decided_in_this_method": false}, "notes_on_the_results": {"notes": ["The fit is too poor for any of the figures below to be given as a value. Such a misfit comes from couplings of more than two spins, from orbitals that are filled differently in different orders, or from longer couplings than could be fitted.", "They are fitted to E = −Σ J e·e over pairs of unit vectors, so a positive J favours parallel spins. There are 4 couplings, out to 7.3 Å, which take in those of longer bonds. Of the couplings, 3 are too small to tell from none, and taken as none. The fit misses the energies by 0.06 meV per spin, where those energies span 0.60 meV per spin. The spins are Ce 1.0 μB, by the orders' net moments. Spin–orbit coupling is left out, and the functional describes the f moments of Ce badly, so what follows may be far from the truth.", "The chief couplings in meV, each with the first atom's number of such neighbours: Ce–Ce +0.14 (6 at 3.67 Å).", "All of one atom's couplings add up to: Ce +0.81 meV.", "In the model this order is stable against every small turn, so no spiral, canting or other order lies lower.", "In a classical Monte Carlo (UppASD) it orders at 2.1 K, against 3.1 K in mean field. The Curie–Weiss temperature is +3.1 K for these classical spins.", "Magnons, by UppASD's linear spin-wave theory without anisotropy: their band is 2.2 meV wide, and the stiffness D of ħω = Dq² is 3.6 meV Å². That is an exchange stiffness A of 0.02 pJ/m.", "The remaining notes are on the crystal's structure and ground state.", "The crystal lies 14 meV per atom above another structure of this formula, one built by analogy with a form of La₂Ti₂O₇, in space group Cmc2_1.", "The magnetic order is undecided, since the lowest states are too close to rank with confidence."]}, "run_times": {"this_property": ["r²SCAN+U single point, with its SCF unconverged, 2 runs (22 atoms, 4×4×4 k-mesh, spin-polarised): 15 to 20 min each on 4 vCPUs (Intel Xeon).", "r²SCAN+U single point, 9 runs (spin-polarised): from 1.8 min (44 atoms, 36 k-points) to 42 min (44 atoms, 32 k-points) on 16 vCPUs (Intel Xeon), summing to 2.1 h.", "r²SCAN+U single point (22 atoms, 4×4×4 k-mesh, spin-polarised): 2.4 min on 4 vCPUs (Intel Xeon).", "UppASD, classical Heisenberg Monte Carlo temperature scan with the model's ground state and spin waves (4 spins and 12 couplings per cell, supercells of some thousands of spins): 16 s on 16 vCPUs (AMD EPYC).", "Together these used 37 vCPU-hours."]}}